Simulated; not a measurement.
{"reaction": "Si(OH)4 → Si(OH)3 + OH", "what": "Loss of OH from tetrahydroxysilane as a radical, in the gas", "ligands": {"OH": "hydroxo"}, "about": "Each species is calculated as one uncharged molecule in vacuum, in its lowest form found, whatever its form in a real solid, liquid or vapour. Molecules are chosen to fill series, and some have never been made.", "series": ["Loss of OH from M(OH)4 as a radical, in the gas", "Loss of X from Si(OH)3X as a radical, in the gas", "Loss of X from SiX4 as a radical, in the gas", "Loss of OH from Si(OH)3Z as a radical, in the gas", "Loss of OH from Si(OH)Z3 as a radical, in the gas", "Loss of OH from Si(OH)ₙMe₄₋ₙ as a radical, in the gas", "Loss of OH from Si(OH)ₙF₄₋ₙ as a radical, in the gas", "Loss of OH from Si(OH)ₙ(NMe2)₄₋ₙ as a radical, in the gas", "Loss of OH from Si(OH)ₙCl₄₋ₙ as a radical, in the gas", "Loss of OH from Si(OH)ₙ as a radical, in the gas"], "method": {"program": "The DFT code, in Gaussian basis sets, with all electrons and scalar relativity (X2C).", "structures": "Shapes, conformers and spins were searched with the learned potential OrbMol-v2. The lowest few of each spin were then relaxed in PBE0-D3(BJ), which also gave the harmonic vibrations. That used x2c-TZVPPall on C and H, and the energies' basis on other atoms.", "energies": "Single points on those structures, each with a search for lower electronic states, in x2c-TZVPPall (quadruple zeta from K on) with added diffuse functions, and with no counterpoise correction. Open shells are unrestricted, and so is a singlet where that lowers it. Each species has the spin that is lowest in ωB97M-V, which is the main method. ωB97M(2) is a double hybrid.", "CCSD(T)": "On restricted Hartree–Fock orbitals, in x2c-TZVPPall, plus MP2's change on going to x2c-QZVPPall with added diffuse functions. Hf to Hg instead have cc-pwCVTZ-PP and cc-pwCVQZ-PP, with core potentials. The valence is correlated, with any shells just under it, and the rest is frozen. It isn't extrapolated to a complete basis.", "thermal_terms": "An ideal gas at 1 bar, of rigid rotors with PBE0-D3(BJ)'s unscaled harmonic vibrations. The entropy of modes under about 100 cm⁻¹ is damped by Grimme's formula. Only one conformer counts, so entropies and free energies of floppy molecules are rough. All the methods share these terms, and the spin–orbit shift.", "charges_and_bond_orders": "Intrinsic charges and spin populations come from the DFT code's own form of intrinsic atomic orbitals, and bond orders are Wiberg–Mayer indices in similar orbitals.", "spin_orbit_coupling": "Only degenerate radicals' first-order lowering is counted, from their PBE0 orbitals, or for a free atom from the DFT code's built-in PBE atom."}, "check_against_measurements": "This reaction counts as unchecked, as the check had too few cases like it. On 36 measured main-group bond enthalpies (nearly all to H, halogens or alkyls, and none of them to Ga or In), ωB97M-V is off by a mean of 10 kJ/mol (3.1%), and passes the marks that were set beforehand.", "check_of_the_search": "Of 139 random reactions that were searched again, with 2.5 times the effort and other random starts, 0 of 263 species and 2 of 32 saddles came out over 4 kJ/mol lower. The largest fall in a barrier was 41 kJ/mol (13%). The reaction enthalpies moved by a mean of 0.1 kJ/mol (0.04%). That leaves out 1 whose repeat hadn't ended.", "products_less_reactants": {"enthalpy_at_298_K_kJ_per_mol": {"ωB97M-V": 577.0, "PBE0-D3(BJ)": 549.4, "r²SCAN-D4": 547.7, "ωB97M(2)": 575.4, "CCSD(T)": 576.9}, "agreement": "The 5 values agree on its sign. They span 29 kJ/mol, or 5% of ωB97M-V's.", "its_parts_kJ_per_mol": {"ωB97M-V electronic energy": 591.2, "spin–orbit shift": -0.8, "PBE0-D3(BJ) zero-point energy": -19.8, "heating to 298 K": 6.5}, "PBE0-D3(BJ)_entropy_at_298_K_J_per_mol_K": 172, "ωB97M-V_Gibbs_energy_at_1_bar_kJ_per_mol": {"298 K": 526, "500 K": 491, "700 K": 457}, "D3(BJ)_dispersion's_part_of_PBE0's_value_kJ_per_mol": 3.5}, "the_broken_bond_in_PBE0-D3(BJ)": {"ligand": "OH", "distances_Å": {"Si–O": 1.631}, "bond_order": 0.78, "relaxed_force_constant_N_per_m": 497, "ligand's_intrinsic_charge_e": -0.46, "ligand's_Bader_charge_e": -0.82, "electronic_energy_to_part_the_unrelaxed_fragments_kJ_per_mol": 567, "their_relaxation_afterwards_kJ_per_mol": {"the rest": -4, "the ligand": -1}}, "ceilings_on_the_rate": {"method": "A rough ceiling, as no path was searched: the equilibrium constant, times the rate at which the two products would rejoin if every collision of hard spheres 5 Å across did so, and at most kT/h. A barrier to rejoining, a change of spin or the need to line up makes the real rate lower, perhaps by powers of ten. It's the forward rate alone, in the high-pressure limit, so a small molecule at a reactor's pressure can be far slower, and a surface far faster. The rates aren't checked against measurements, and an error of 10 kJ/mol changes one 8-fold at 300 °C. The methods share their entropies, whose error can be tenfold too, and isn't in the spread.", "200 °C": {"log10_of_the_rate_per_s": {"ωB97M-V": -44.7, "PBE0-D3(BJ)": -41.7, "r²SCAN-D4": -41.5, "ωB97M(2)": -44.5, "CCSD(T)": -44.7}, "spread_across_methods_in_powers_of_ten": 3.2, "in_ωB97M-V": {"set_by": "the products' parting", "ΔH_kJ_per_mol": 577, "log10_of_the_prefactor_of_exp(−ΔH/RT)_per_s": 19.0}}, "300 °C": {"log10_of_the_rate_per_s": {"ωB97M-V": -33.6, "PBE0-D3(BJ)": -31.1, "r²SCAN-D4": -31.0, "ωB97M(2)": -33.5, "CCSD(T)": -33.6}, "spread_across_methods_in_powers_of_ten": 2.7, "in_ωB97M-V": {"set_by": "the products' parting", "ΔH_kJ_per_mol": 577, "log10_of_the_prefactor_of_exp(−ΔH/RT)_per_s": 19.0}}, "400 °C": {"log10_of_the_rate_per_s": {"ωB97M-V": -25.9, "PBE0-D3(BJ)": -23.7, "r²SCAN-D4": -23.6, "ωB97M(2)": -25.8, "CCSD(T)": -25.9}, "spread_across_methods_in_powers_of_ten": 2.3, "in_ωB97M-V": {"set_by": "the products' parting", "ΔH_kJ_per_mol": 577, "log10_of_the_prefactor_of_exp(−ΔH/RT)_per_s": 18.9}}}, "species": [{"species": "Si(OH)4", "name": "tetrahydroxysilane", "formula": "H4O4Si", "spin": "singlet", "starts_relaxed": {"by the learned potential": 32, "by DFT, until clearly higher": 1}, "in_PBE0-D3(BJ)": {"bonds_to_the_centre": [{"ligand": "OH", "count": 4, "distances_Å": {"Si–O": 1.631}, "bond_order": 0.78, "relaxed_force_constant_N_per_m": 497, "ligand's_intrinsic_charge_e": -0.46}], "angles_degrees": {"O–Si–O": [106, 116]}, "centre's_charge_e": {"intrinsic": 1.85, "Bader": 3.28}, "dipole_moment_D": 0.0, "highest_filled_level_eV": -9.19, "orbital_gap_eV": 8.68, "zero_point_energy_kJ_per_mol": 152.9, "entropy_at_298_K_J_per_mol_K": 331, "strongest_harmonic_infrared_bands_[cm⁻¹,km/mol]": [[189, 165], [397, 154], [841, 664], [1006, 526], [3944, 374]], "atoms_Å": "Si 0.000 0.000 0.000; O -1.570 -0.433 -0.089; H -2.209 0.274 -0.166; O 0.050 1.372 0.880; H 0.836 1.911 0.796; O 0.794 -1.277 0.631; H 0.339 -1.778 1.306; O 0.725 0.338 -1.421; H 1.033 -0.407 -1.936"}}, {"species": "Si(OH)3", "name": "trihydroxosilicon", "formula": "H3O3Si", "spin": "doublet", "⟨S²⟩_in_ωB97M-V": 0.751, "starts_relaxed": {"by the learned potential": 32, "by DFT, until clearly higher": 4}, "in_PBE0-D3(BJ)": {"bonds_to_the_centre": [{"ligand": "OH", "count": 3, "distances_Å": {"Si–O": 1.64}, "bond_order": 0.84, "relaxed_force_constant_N_per_m": 463, "ligand's_intrinsic_charge_e": -0.45}], "angles_degrees": {"O–Si–O": [108]}, "centre's_charge_e": {"intrinsic": 1.36, "Bader": 2.45}, "centre's_intrinsic_spin_population": 0.73, "dipole_moment_D": 1.44, "highest_filled_level_eV": -5.88, "orbital_gap_eV": 3.86, "zero_point_energy_kJ_per_mol": 110.5, "entropy_at_298_K_J_per_mol_K": 319, "strongest_harmonic_infrared_bands_[cm⁻¹,km/mol]": [[150, 106], [259, 186], [797, 507], [949, 254], [3929, 315]], "atoms_Å": "Si 0.000 0.000 0.000; O -1.022 1.239 -0.331; H -1.596 1.535 0.376; O -0.897 -1.323 0.365; H -0.425 -2.130 0.571; O 0.868 -0.326 -1.353; H 1.438 0.368 -1.686"}}, {"species": "OH", "name": "hydroxyl radical", "formula": "HO", "smiles": "[OH]", "spin": "doublet", "⟨S²⟩_in_ωB97M-V": 0.753}], "run_times": ["search over shapes, conformers and spins, with the learned potential OrbMol-v2, 3 runs (2 to 9 atoms): 14 to 33 s each on 4 vCPUs (AMD EPYC, Intel Xeon).", "PBE0-D3(BJ) relaxations and vibrations, in the DFT code, 3 runs (2 to 9 atoms): 5 to 88 s each on 4 vCPUs (AMD EPYC).", "single points in four functionals, with PBE0's charges and bond orders, in the DFT code, 3 runs (2 to 9 atoms): 8 to 51 s each on 4 vCPUs (AMD EPYC).", "CCSD(T) in a triple-zeta basis, and MP2 in a quadruple-zeta one, in the DFT code, 2 runs (7 to 9 atoms): 31 to 36 s each on 8 vCPUs (AMD EPYC).", "CCSD(T) in a triple-zeta basis, and MP2 in a quadruple-zeta one, in the DFT code (2 atoms): 3 s on 4 vCPUs (AMD EPYC).", "PBE0-D3(BJ) single points of the two unrelaxed fragments, in the DFT code (7 atoms): 6 s on 4 vCPUs (AMD EPYC)."]}